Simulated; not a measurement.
{"formula": "RhTaO4", "space_group": "I4_1md", "property": "Seebeck coefficient against doping and temperature", "of": {"carriers": "electrons"}, "method": {"name": "Boltzmann equation at a constant relaxation time, on HSE06's bands with spin–orbit coupling, as our own script fitted them to its levels and r²SCAN's", "program": "The DFT code and BoltzTraP2 26.3.1", "known_error": "In our only tests with gaps over 1 eV in r²SCAN, on three oxides and TiCoSb, whose gaps reach 2.2 eV, it fell short of all 14 measured coefficients, typically by a third."}, "notes": ["BoltzTraP2 interpolated the bands from 106 k-points that symmetry leaves distinct, and misses further points near the edges by about 2 meV.", "Each mass is that of one parabolic band with as many electrons and the same conductivity or Seebeck coefficient.", "The values without an axis are for grains of all orientations side by side.", "While one sign of carrier conducts, the coefficient depends on how the relaxation time changes with energy, and not on its length. The second set of values has scattering in proportion to the density of states, which in doped crystals missed measurements by more, nearly always falling short, and sometimes had the wrong sign.", "Doping only moves the Fermi level in the static crystal's bands, which is crude at 10²¹ per cm³. Phonon drag and polarons are left out, and whether the crystal can be so doped or so heated isn't calculated.", "The remaining notes are on the crystal's structure and ground state.", "In our tests on compounds of Rh, Ir, Pd, Pt or Au with oxygen or a halogen, the gap in r²SCAN was typically 30 to 50% narrower than HSE06's, which may itself be too wide."], "caution": "Some of these results are doubtful; see the notes after them.", "values": {"net_doping_per_cm3": [1e+18, 1e+19, 1e+20, 1e+21], "seebeck_coefficient_microvolt_per_K": {"300 K": [-626, -428, -234, -83], "600 K": [-714, -516, -320, -139], "900 K": [-764, -566, -368, -178]}, "seebeck_coefficient_with_scattering_by_density_of_states_microvolt_per_K": {"300 K": [-581, -383, -188, -43], "600 K": [-657, -459, -263, -83], "900 K": [-705, -507, -309, -119]}, "seebeck_coefficient_by_axis_microvolt_per_K": {"a": {"300 K": [-633, -435, -240, -84], "600 K": [-720, -521, -325, -143], "900 K": [-766, -568, -370, -179]}, "c": {"300 K": [-616, -418, -225, -80], "600 K": [-706, -508, -312, -131], "900 K": [-760, -562, -365, -177]}}, "conductivity_over_relaxation_time_1e18_per_ohm_m_s": {"300 K": [0.015, 0.15, 1.5, 14], "600 K": [0.014, 0.14, 1.4, 12], "900 K": [0.011, 0.11, 1.1, 10]}, "conductivity_over_relaxation_time_by_axis_1e18_per_ohm_m_s": {"a": {"300 K": [0.013, 0.13, 1.3, 13], "600 K": [0.012, 0.12, 1.2, 11], "900 K": [0.01, 0.1, 1.0, 9.4]}, "c": {"300 K": [0.019, 0.19, 1.9, 16], "600 K": [0.016, 0.16, 1.6, 14], "900 K": [0.013, 0.13, 1.3, 11]}}, "fermi_level_above_the_conduction_band_bottom_eV": {"300 K": [-0.13, -0.07, 0.0, 0.11], "600 K": [-0.31, -0.19, -0.07, 0.09], "900 K": [-0.52, -0.34, -0.16, 0.04]}, "conductivity_mass_in_electron_masses": {"300 K": [1.9, 1.9, 1.9, 2.0], "600 K": [2.1, 2.1, 2.1, 2.3], "900 K": [2.5, 2.5, 2.5, 2.8]}, "seebeck_mass_in_electron_masses": {"300 K": [2.8, 2.8, 2.8, 2.9], "600 K": [2.8, 2.8, 2.8, 2.7], "900 K": [2.7, 2.7, 2.7, 2.6]}, "highest_power_factor_over_relaxation_time_1e10_W_per_m_K2_s": {"300 K": 10, "600 K": 24, "900 K": 32}, "doping_at_that_power_factor_per_cm3": {"300 K": 5e+20, "600 K": 7e+20, "900 K": 1e+21}, "seebeck_coefficient_at_that_power_factor_microvolt_per_K": {"300 K": -123, "600 K": -161, "900 K": -178}, "gap_of_these_bands_eV": 2.72}, "structure": {"cell": {"a": 6.681, "c": 6.031}, "sites": [["Rh", "4a", 0, 0, 0], ["Ta", "4a", 0, 0, 0.4871], ["O", "8b", 0, 0.1972, 0.7416], ["O", "8b", 0, 0.2016, 0.2599]], "relaxed_in": "r²SCAN", "starting_structure": "a calculated one from the Materials Project"}, "ground_state": {"method": "r²SCAN", "program": "dft", "energy_above_hull_meV_per_atom": 12, "magnetic_order": "none"}, "notes_on_the_results": {"notes": ["The bands are r²SCAN's, corrected by a fit to HSE06's own levels at 40 k-points. Near the edges the fit misses a point that is left out of it by about 4 meV, on average.", "The bands have a gap of 2.72 eV, against a gap of 1.32 eV in r²SCAN with spin–orbit coupling.", "Within 0.3 eV of their bottom, the conduction bands have minima at a point near k = (0.06, 0.05, 0.77) (2 valleys, in one spin–orbit branch) and at a point near k = (0, 0, 0.79) (2 valleys, in one spin–orbit branch, 0.01 eV higher). Here k is in the reciprocal axes of the conventional cell. Valleys with a barrier of under 15 meV between them count as one. Where the coupling parts the spins, a valley that is named for a point may lie beside it.", "The highest power factor is sought among the dopings of 10¹⁷ to 10²¹ per cm³ that give the coefficient the carriers' own sign, and leave the Fermi level within 0.5 eV of the gap. At 900 K it is still rising at one of those limits.", "The remaining notes are on the crystal's structure and ground state.", "The crystal lies 12 meV per atom above another structure of this formula, one from our own calculations in space group P-42_1m."]}, "run_times": {"this_property": ["r²SCAN+SOC single point with band energies, 2 runs (12 atoms, 4×4×4 k-mesh): 12 s (bands at 36 k-points) and 22 s (bands at 86 k-points) on 16 vCPUs (AMD EPYC).", "r²SCAN+SOC single point with band energies, 3 runs (12 atoms, 4×4×4 k-mesh): from 17 s (bands at 6 k-points) to 20 s (bands at 5 k-points) on 4 vCPUs (AMD EPYC), summing to 57 s.", "Gaussian-process model of a hybrid's correction to the bands, 3 runs: 1 to 2 s each on 4 vCPUs (AMD EPYC), summing to 5 s.", "HSE06+SOC single point with band energies, 2 runs (12 atoms, 3×3×3 k-mesh, light settings): 85 s (bands at 19 k-points) and 93 s (bands at 15 k-points) on 16 vCPUs (AMD EPYC).", "BoltzTraP2, band interpolation and Boltzmann transport (12 atoms, 20 bands, 106 irreducible k-points): 13 s on 4 vCPUs (AMD EPYC).", "BoltzTraP2, band interpolation and search for valleys (12 atoms, 20 bands, 106 irreducible k-points): 4 s on 4 vCPUs (AMD EPYC).", "Together these used 62 vCPU-minutes."]}}